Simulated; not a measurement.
{"material": "Im-3m W(110) on Fd-3m TiW(110) [bcc (110)]", "family": "joints between two conductors", "design": {"substrate": "TiW", "film": "W", "fit": 1}, "method": "One abrupt interface between two stoichiometric slabs in vacuum, at 0 K, with the film strained to the substrate. Indices are on the axes of each space group's standard setting. Each crystal was relaxed beforehand in r²SCAN+rVV10 in VASP. The learned potential PET-MAD ranked its faces and endings, and with D3 chose the arrangement, and but for magnetic metals and some other magnets set the film's thinning and inner displacements and each slab's far face, which DFT holds as they are. r²SCAN+rVV10 in our DFT code (PAW, 480 eV, dipole correction) relaxed up to 6 Å on each side of the interface, and the same atoms of each slab alone, for up to three pairs of endings. The values are those of the pair with the highest work of separation less the cost of its two cuts, which is the potential's less what the bare slabs gain in DFT.", "check_against_measurements": {"summary": "The works were compared with published values for 30 pairs. The 6 pairs of solid elements, whose values rest on estimated surface energies, were 0.27 J/m² off (root mean square), but the 24 of a metal on a carbide, nitride or boride, mostly measured as liquid drops and then raised by 28% (the median by which the solid metals' calculated surface energies exceed their liquids' measured surface tensions), were 1.3 J/m² too high on average, and their differences hardly beat predicting none (1.15 against 1.26 J/m²). The work functions of 41 faces, nearly all of elements, were 0.31 eV off, and 0.11 eV too low on average. Works between other compounds, and the distance, are unchecked. About a fifth of the library was added after this comparison: most of its magnets, ordered alloys and semimetals, every crystal of over 24 atoms, and those with Pr, Nd or a noble gas.", "properties": {"work of separation": {"bar": "missed, with an error in a change of 1.18 J/m², against a bar of 0.45 and 1.44 for predicting no change", "least_change_taken_as_resolved": "1.45 J/m²"}, "contact potential": {"bar": "missed, with an error in a change of 0.41 eV, against a bar of 0.30 and 0.82 for predicting no change", "least_change_taken_as_resolved": "0.45 eV"}}}, "warnings": ["TiW is a small ordered cell, which stands for a crystal whose mixed atoms are usually disordered.", "Nothing tests how far the two crystals would react in time, or whether this interface could be grown. Other faces, endings or oxygen contents can give very different values."], "substrate": {"formula": "TiW", "space_group": "Fd-3m", "lattice_lengths_A": [6.341, 6.341, 6.341], "face": "(110)", "cells_in_the_ending": 1, "outer_planes_before_relaxing": "Ti₂W₂, Ti₂W₂ at 2.2 Å", "on_the_relaxed_bare_face": "each element's outermost atom lies at a depth of 0.0 Å for Ti and 0.2 Å for W", "bare_work_function_eV": 4.65}, "film": {"formula": "W", "space_group": "Im-3m", "lattice_lengths_A": [3.159, 3.159, 3.159], "face": "(110)", "cells_in_the_ending": 1, "outer_planes_before_relaxing": "W, W at 2.2 Å", "note": "The lattice lengths are the unstrained crystal's, and the bare levels the strained film's.", "bare_work_function_eV": 4.97}, "fit": "4 cells of W(110) on 1 of TiW(110), with [1-10] along [1-10], in 28.4 Å² and 48 atoms; the film is strained by +0.4% and +0.4% in the plane and −0.1% along its normal", "values": {"work_of_separation_J_per_m2": 6.94, "shortest_distance_across_A": 2.72, "contact_potential_eV": 0.31}, "standard_errors": {}, "definitions": {"work_of_separation_J_per_m2": "The energy to part the interface into two relaxed slabs, with the film still strained.", "shortest_distance_across_A": "The shortest distance between an atom of the substrate and one of the film.", "contact_potential_eV": "The film's work function less the substrate's, on the bare faces that join."}, "search": ["the learned potential PET-MAD, with D3's dispersion, relaxed 32 placings, and has a work of separation of 7.38 J/m² for this one", "TiW ends, before relaxing and in one cell of its face, in Ti₂W₂, Ti₂W₂ at 2.2 Å", "TiW's indices are on its ordered cell's axes, and its (110) is the (110) face of its parent bcc"], "other_endings": [], "bonding": "shortest distance across 2.72 Å (W–Ti, the film's atom first); contacts within 1.17 times their covalent radii and 0.7 Å of both atoms' shortest: W–Ti 28.1 per nm² at 2.72–3.15 Å, W–W 28.1 per nm² at 2.73–3.17 Å", "structure": {"cell_A": [[4.484, 0.0, 0.0], [0.0, 6.341, 0.0], [0.0, 0.0, 38.4]], "symbols": "Ti Ti W W Ti Ti W W Ti Ti W W Ti Ti W W Ti Ti W W Ti Ti W W W W W W W W W W W W W W W W W W W W W W W W W W", "substrate_atoms": 24, "positions_from_the_learned_potential_A": [[0.0, 4.78, 6.97], [2.24, 3.15, 6.96], [2.24, 0.0, 7.14], [4.48, 1.57, 7.15], [2.24, 1.59, 9.25], [4.48, 6.34, 9.25], [4.48, 3.18, 9.21], [2.24, 4.75, 9.21], [0.0, 4.76, 11.47], [2.24, 3.17, 11.47], [2.24, 0.0, 11.47], [0.0, 1.59, 11.47], [2.24, 1.59, 13.7], [0.0, 0.0, 13.71], [0.0, 3.18, 13.7], [2.25, 4.76, 13.7], [0.0, 4.77, 15.94], [2.25, 3.18, 15.94], [2.25, 0.01, 15.94], [0.01, 1.59, 15.94], [2.25, 1.61, 18.2], [0.01, 0.0, 18.2], [0.0, 3.19, 18.16], [2.25, 4.76, 18.16], [2.24, 1.6, 31.44], [2.25, 0.02, 29.29], [2.25, 1.6, 27.07], [2.25, 0.02, 24.84], [2.25, 1.6, 22.62], [2.25, 0.0, 20.39], [0.0, 3.19, 31.44], [0.01, 1.6, 29.29], [0.01, 3.19, 27.07], [0.01, 1.6, 24.84], [0.01, 3.19, 22.61], [0.0, 1.61, 20.39], [2.24, 4.77, 31.44], [2.25, 3.19, 29.29], [2.25, 4.77, 27.07], [2.25, 3.19, 24.84], [2.25, 4.77, 22.61], [2.25, 3.19, 20.4], [0.0, 0.02, 31.44], [0.01, 4.77, 29.29], [0.01, 0.02, 27.07], [0.01, 4.77, 24.84], [0.01, 0.01, 22.62], [0.0, 4.77, 20.4]], "relaxed_positions_A": [[0.0, 4.78, 6.97], [2.24, 3.15, 6.96], [2.24, 0.0, 7.14], [4.48, 1.57, 7.15], [2.24, 1.59, 9.25], [4.48, 6.34, 9.25], [4.48, 3.18, 9.21], [2.24, 4.75, 9.21], [0.0, 4.76, 11.47], [2.24, 3.17, 11.47], [2.24, 0.0, 11.47], [0.0, 1.59, 11.47], [2.24, 1.59, 13.71], [0.0, 0.0, 13.71], [0.0, 3.17, 13.7], [2.24, 4.76, 13.7], [0.0, 4.77, 15.94], [2.24, 3.17, 15.93], [2.24, 0.0, 15.94], [0.0, 1.59, 15.94], [2.25, 1.59, 18.18], [0.0, 0.01, 18.18], [0.0, 3.18, 18.16], [2.24, 4.76, 18.16], [2.24, 1.59, 31.44], [2.25, 0.01, 29.29], [2.25, 1.6, 27.07], [2.25, 0.01, 24.83], [2.25, 1.6, 22.61], [2.25, -0.0, 20.39], [0.0, 3.18, 31.44], [0.0, 1.59, 29.29], [0.0, 3.18, 27.07], [0.0, 1.6, 24.83], [0.0, 3.18, 22.61], [0.0, 1.6, 20.39], [2.24, 4.76, 31.44], [2.25, 3.18, 29.29], [2.25, 4.77, 27.07], [2.25, 3.18, 24.83], [2.25, 4.77, 22.61], [2.25, 3.18, 20.4], [0.0, 0.01, 31.44], [0.0, 4.76, 29.29], [0.0, 0.01, 27.07], [0.0, 4.77, 24.83], [0.0, 0.01, 22.61], [0.0, 4.76, 20.4]], "largest_force_eV_per_A": 0.039}, "run_times": ["structure search with the learned potential PET-MAD and D3 (48 atoms): 83 s on 16 vCPUs (AMD EPYC).", "r²SCAN+rVV10 relaxation of a slab in our DFT code, 3 runs (24 to 48 atoms): 25 to 134 s each on 16 vCPUs (AMD EPYC, Intel Xeon).", "r²SCAN+rVV10 single point of a slab in our DFT code, 3 runs (24 to 48 atoms): 40 to 134 s each on 16 vCPUs (AMD EPYC)."]}